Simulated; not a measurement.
{"formula": "ZrTi2V", "space_group": "P4/mmm", "property": "orbital make-up of the electronic states", "method": {"name": "r²SCAN, with Löwdin's projections of the states", "program": "our DFT code", "known_error": "In our tests on 61 crystals, our DFT code and VASP agreed within 0.05 eV on a centre and 1 point on a share nine times in ten, but another choice of orbitals often changes a share by 10 to 60% of itself, and typically moves a centre by 0.1 eV, or by 0.3 for an early metal's d and 0.7 for a metal's p."}, "notes": ["Our DFT code projects the states on free atoms' orbitals, made orthogonal by Löwdin's method, and our own script averages over energy, so counts and shares are approximate.", "A shell's centre is the mean energy of the middle 80% of its filled states, over all its element's atoms, and its marks are the means around their 10% and 90% points. Its count includes its share of the bonds, so a formally empty shell has one too.", "Energies are from the Fermi level, and states are counted down to −17 eV. A shell may have gaps between its marks, so its centre is a mean and needn't be a level. Weight in a distant band can pull a mark far out, and the centre too.", "Densities of states are of both spins, and are converged to about 5%, except beside narrow peaks and in dips. Those at the Fermi level are averaged over about 0.1 eV, so beside a steep edge they take in its tail.", "The rest of the states lies in shells that aren't named, such as most elements' outer s, or in no orbital, as between the atoms. Most metals' empty p shells aren't projected on, so their neighbours' counts and shares take in part of that weight.", "The remaining notes are on the crystal's structure and ground state.", "A non-collinear magnetic order, of which none was calculated, may be lower.", "r²SCAN can give a metal moments that are too large, or that the real one lacks, and can choose the wrong order."], "values": {"filled_shells": {"Zr 4d": {"electrons_per_atom": 3.3, "centre_eV": -1.36, "lower_mark_eV": -2.8, "upper_mark_eV": -0.3}, "Ti 3d": {"electrons_per_atom": 2.9, "centre_eV": -1.35, "lower_mark_eV": -2.6, "upper_mark_eV": -0.3}, "V 3d": {"electrons_per_atom": 3.9, "centre_eV": -1.72, "lower_mark_eV": -2.7, "upper_mark_eV": -0.8}}, "states_at_the_fermi_level_per_eV_per_atom": 1.05, "mean_states_per_eV_per_atom_in_ranges_from_the_fermi_level": {"−1.5 to 0 eV": 1.25, "−0.3 to 0 eV": 1.08, "0 to 0.3 eV": 1.15, "0 to 1.5 eV": 1.23}, "shares_at_the_fermi_level_percent": {"Ti 3d": 51, "Zr 4d": 23, "V 3d": 10, "the rest": 15}, "states_at_the_fermi_level_per_eV_per_atom_of_its_element": {"Zr 4d": 0.97, "Ti 3d": 1.08, "V 3d": 0.44}}, "structure": {"cell": {"a": 3.185, "c": 7.193}, "sites": [["Zr", "1a", 0, 0, 0], ["Ti", "2h", 0.5, 0.5, 0.2798], ["V", "1b", 0, 0, 0.5]], "relaxed_in": "r²SCAN", "starting_structure": "a calculated one from the Alexandria database"}, "ground_state": {"method": "r²SCAN", "program": "our DFT code", "energy_above_hull_meV_per_atom": 32, "magnetic_order": "antiferromagnetic"}, "notes_on_the_results": {"notes": ["Within 1.5 eV of the Fermi level the density of states, per eV and atom and averaged over about 0.1 eV, is highest (1.75) at +0.45 eV. It stays above half of that from −2.68 to +1.03 eV, which reaches beyond those 1.5 eV. Within 1.5 eV of the Fermi level it is lowest (0.75) at +1.20 eV."]}, "run_times": {"this_property": ["Our DFT code, r²SCAN single point with density of states (8 atoms, 320 k-points, 2,025-point k-mesh for the density of states, spin-polarised): 18 s on 16 vCPUs (AMD EPYC)."]}}